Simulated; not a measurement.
{"formula": "MgBi2", "space_group": "C2/m", "property": "Bader charges", "method": {"name": "r²SCAN+rVV10, with Bader's analysis of the density", "program": "our DFT code", "known_error": "In our tests on over 100 crystals, our DFT code's and VASP's mean charges of an element differed by 0.01 e in the median, and by about 0.3 e at most, in perchlorates, where our DFT code's match a calculation with all the electrons."}, "notes": ["Sites are numbered by element in the order of the structure's list, and are given only where an element's atoms differ by 0.05 e or more.", "A Bader charge is not an oxidation state: in a salt it's usually smaller, and in an alloy it also counts how the atoms share the space.", "Our own script averages the atoms' charges, and gives any maximum of the density on a bond between two like atoms of a non-metal or metalloid to those atoms.", "Electrons between the atoms, as in an electride, count as an atom's unless the density has a maximum there.", "The values leave out spin–orbit coupling."], "caution": "The crystal's structure or ground state is in some doubt; see the notes after the results.", "values": {"mean_charges_e": {"Mg": 1.46, "Bi": -0.73}, "charges_of_unlike_sites_e": {"Bi1": -0.59, "Bi2": -0.87}, "mean_basin_volumes_Å3": {"Mg": 8.4, "Bi": 39.8}}, "structure": {"cell": {"a": 13.756, "b": 3.518, "c": 7.697, "beta": 108.8}, "sites": [["Mg", "4i", 0.2102, 0, 0.1531], ["Bi", "4i", 0.1572, 0, 0.5212], ["Bi", "4i", 0.4382, 0, 0.1408]], "relaxed_in": "r²SCAN+rVV10", "starting_structure": "a calculated one from the Materials Project"}, "ground_state": {"method": "r²SCAN+rVV10", "program": "our DFT code", "energy_above_hull_meV_per_atom": 147, "magnetic_order": "none"}, "notes_on_the_results": {"notes": ["The remaining notes are on the crystal's structure and ground state.", "Another structure of this formula, one from the Materials Project in space group C2/m too but with its atoms arranged differently, lies 36 meV per atom below the crystal."]}, "run_times": {"this_property": ["Our DFT code, r²SCAN+rVV10 single point with Bader charges (6 atoms, 525 k-points): 8 s on 16 vCPUs (AMD EPYC)."]}}